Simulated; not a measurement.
{"formula": "BaLaGaO4", "space_group": "P2_12_12_1", "property": "Seebeck coefficient against doping and temperature", "of": {"carriers": "electrons"}, "method": {"name": "Boltzmann equation at a constant relaxation time, on r²SCAN's bands with spin–orbit coupling", "program": "The DFT code and BoltzTraP2 26.3.1", "known_error": "In our only tests with gaps over 1 eV in r²SCAN, on three oxides and TiCoSb, whose gaps reach 2.2 eV, it fell short of all 14 measured coefficients, typically by a third. Our checks add no k-points between the lines that a note describes, so a value can occasionally be off by several times what they show, above all where many bands cross near an edge, as in a supercell."}, "notes": ["Each mass is that of one parabolic band with as many electrons and the same conductivity or Seebeck coefficient.", "The values without an axis are for grains of all orientations side by side.", "While one sign of carrier conducts, the coefficient depends on how the relaxation time changes with energy, and not on its length. The second set of values has scattering in proportion to the density of states, which in doped crystals missed measurements by more, nearly always falling short, and sometimes had the wrong sign.", "The highest power factor is sought among the dopings of 10¹⁷ to 10²¹ per cm³ that give the coefficient the carriers' own sign, and leave the Fermi level within 0.5 eV of the gap.", "Doping only moves the Fermi level in the static crystal's bands, which is crude at 10²¹ per cm³. Phonon drag and polarons are left out, and whether the crystal can be so doped or so heated isn't calculated.", "The remaining notes are on the crystal's structure and ground state.", "The gap in r²SCAN is typically 20 to 30% too narrow, by our tests."], "structure": {"cell": {"a": 5.913, "b": 7.264, "c": 10.011}, "sites": [["Ba", "4a", 0.0096, 0.0812, 0.4206], ["La", "4a", 0.0146, 0.2469, 0.7997], ["Ga", "4a", 0.0143, 0.5317, 0.4158], ["O", "4a", 0.0016, 0.4007, 0.5746], ["O", "4a", 0.1474, 0.7516, 0.4633], ["O", "4a", 0.2416, 0.4421, 0.3044], ["O", "4a", 0.2456, 0.9879, 0.1808]], "relaxed_in": "r²SCAN", "starting_structure": "a measured one from the Crystallography Open Database"}, "values": {"net_doping_per_cm3": [1e+18, 1e+19, 1e+20, 1e+21], "seebeck_coefficient_microvolt_per_K": {"300 K": [-531, -342, -184, -57], "600 K": [-658, -460, -269, -99], "900 K": [-709, -511, -315, -129]}, "seebeck_coefficient_with_scattering_by_density_of_states_microvolt_per_K": {"300 K": [-387, -197, -74, -28], "600 K": [-540, -344, -170, -50], "900 K": [-619, -422, -232, -72]}, "seebeck_coefficient_by_axis_microvolt_per_K": {"a": {"300 K": [-532, -343, -187, -60], "600 K": [-663, -466, -275, -110], "900 K": [-721, -523, -327, -145]}, "b": {"300 K": [-531, -341, -181, -55], "600 K": [-652, -454, -263, -90], "900 K": [-699, -500, -304, -114]}, "c": {"300 K": [-532, -342, -185, -57], "600 K": [-658, -461, -270, -98], "900 K": [-709, -511, -315, -128]}}, "conductivity_over_relaxation_time_1e18_per_ohm_m_s": {"300 K": [0.026, 0.25, 2.2, 18], "600 K": [0.02, 0.2, 2.0, 16], "900 K": [0.017, 0.17, 1.6, 13]}, "conductivity_over_relaxation_time_by_axis_1e18_per_ohm_m_s": {"a": {"300 K": [0.022, 0.21, 1.8, 15], "600 K": [0.017, 0.17, 1.7, 14], "900 K": [0.015, 0.15, 1.4, 12]}, "b": {"300 K": [0.028, 0.28, 2.4, 18], "600 K": [0.021, 0.21, 2.1, 16], "900 K": [0.017, 0.17, 1.6, 13]}, "c": {"300 K": [0.029, 0.28, 2.5, 20], "600 K": [0.023, 0.22, 2.2, 18], "900 K": [0.018, 0.18, 1.8, 15]}}, "fermi_level_above_the_conduction_band_bottom_eV": {"300 K": [-0.08, -0.02, 0.05, 0.2], "600 K": [-0.25, -0.13, 0.0, 0.18], "900 K": [-0.44, -0.26, -0.08, 0.14]}, "conductivity_mass_in_electron_masses": {"300 K": [1.1, 1.1, 1.3, 1.6], "600 K": [1.4, 1.4, 1.4, 1.7], "900 K": [1.7, 1.7, 1.7, 2.1]}, "seebeck_mass_in_electron_masses": {"300 K": [1.3, 1.4, 1.8, 1.9], "600 K": [1.8, 1.8, 1.8, 1.8], "900 K": [1.8, 1.8, 1.8, 1.6]}, "highest_power_factor_over_relaxation_time_1e10_W_per_m_K2_s": {"300 K": 8.5, "600 K": 19, "900 K": 25}, "doping_at_that_power_factor_per_cm3": {"300 K": 2e+20, "600 K": 4e+20, "900 K": 5e+20}, "seebeck_coefficient_at_that_power_factor_microvolt_per_K": {"300 K": -132, "600 K": -158, "900 K": -177}, "gap_of_these_bands_eV": 4.71}, "ground_state": {"method": "r²SCAN", "program": "dft", "energy_above_hull_meV_per_atom": 0, "magnetic_order": "none"}, "notes_on_the_results": {"notes": ["The bands have a gap of 4.71 eV, against a gap of 4.73 eV without spin–orbit coupling. r²SCAN puts empty f bands too low and filled ones too high, so these results would be unreliable if the narrow f bands of La lay near a band edge, which this calculation doesn't tell.", "Within 0.3 eV of their bottom, the conduction bands have minima at Γ (one valley), at Γ (one valley, 0.04 eV higher), at the zone-boundary point k = (0, 0, 0.5) (one valley, 0.27 eV higher) and at a point near k = (0, 0.17, 0.5) (2 valleys, in one spin–orbit branch, 0.30 eV higher). Here k is in the reciprocal axes of the conventional cell. Valleys with a barrier of under 15 meV between them count as one. Where the coupling parts the spins, a valley that is named for a point may lie beside it. Where two bands cross, the interpolation can make the crossing look like a valley.", "The sums count the calculated bands' states within 1.2 eV of the band edges, with BoltzTraP2's limit on the Fermi function's argument (fd._FD_XMAX) set to 60. For the second set, our script finds the mean squared velocity at each energy in bins of 0.005 meV, on up to eight randomly shifted k-meshes.", "BoltzTraP2 interpolated the bands from 247 k-points that symmetry leaves distinct, and misses further points near the edges by about 1 meV. The crystal's lattice planes lie up to 10.0 Å apart, so each k-point near a band edge was put on a line of 12 across the zone, at right angles to those planes. As a check, the sums were repeated with lines of half as many, and with a Fourier series that is smoother from one line to the next, each time with other random shifts. That changes the given tables of Seebeck coefficients and conductivities by 3% or less, with a coefficient's size taken as at least 86 μV/K and at most 500."]}, "run_times": {"this_property": ["r²SCAN+SOC single point with band energies, 3 runs (28 atoms, 24 k-points): from 56 s (bands at 25 k-points) to 1.9 min (bands at 65 k-points) on 16 vCPUs (AMD EPYC), summing to 3.9 min.", "r²SCAN+SOC single point with band energies, 2 runs (28 atoms, 24 k-points): 6.0 min (bands at 82 k-points) and 6.0 min (bands at 81 k-points) on 16 vCPUs (Intel Xeon).", "BoltzTraP2, band interpolation and Boltzmann transport, 3 runs (28 atoms, 96 bands): from 77 s (247 irreducible k-points) to 88 s (165 irreducible k-points) on 4 vCPUs (AMD EPYC), summing to 4.2 min.", "BoltzTraP2, band interpolation and search for valleys (28 atoms, 96 bands, 90 irreducible k-points): 4 s on 4 vCPUs (AMD EPYC).", "Together these used 4.5 vCPU-hours."]}}